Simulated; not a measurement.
{"formula": "LiMnRuO6", "space_group": "C2", "property": "refractive index and optical absorption", "method": {"name": "r²SCAN by independent particles, moved to HSE06's gap, without excitons, local fields, phonons or spin–orbit coupling", "program": "dft", "known_error": "We have no test on magnets, and in our tests on 54 other crystals with direct gaps over 1.2 eV, it missed the refractive index measured below the gap by 3% on average."}, "notes": ["The onsets share the error of HSE06's gap. In our tests on 44 magnetic insulators of 3d metals, HSE06 missed the measured gap, mostly an edge of absorption, by 0.7 eV on average, and was usually too wide.", "The remaining notes are on the crystal's structure and ground state.", "r²SCAN can choose the wrong magnetic order, or give one to a crystal that really has none."], "caution": "Some of these results are doubtful; see the notes after them.", "structure": {"cell": {"a": 4.903, "b": 8.833, "c": 4.967, "beta": 104.84}, "sites": [["Li", "2a", 0, 0, 0], ["Mn", "2b", 0, 0.4547, 0.5], ["Ru", "2b", 0, 0.7817, 0.5], ["O", "4c", 0.1896, 0.6172, 0.706], ["O", "4c", 0.239, 0.8255, 0.2735], ["O", "4c", 0.2503, 0.4251, 0.2801]], "relaxed_in": "r²SCAN", "starting_structure": "a calculated one from the Open Quantum Materials Database"}, "values": {"refractive_index_at_long_wavelengths": 2.91, "electronic_permittivity": 8.47, "refractive_index_at_589_nm": 3.6, "refractive_index_at_589_nm_by_polarisation": {"nearly perpendicular to the ab plane": 2.82, "at 43° from a": 3.63, "at 43° from b": 4.22}, "birefringence_at_long_wavelengths": 0.705, "birefringence_at_589_nm": 1.401, "abbe_number": null, "onset_of_direct_absorption_at_1_per_μm_eV": 1.61, "onset_above_band_gap_eV": 0.03, "onset_of_direct_absorption_at_10_per_μm_eV": 1.75, "direct_absorption_at_589_nm_per_μm": 13, "efficiency_of_an_ideal_solar_cell_0.5_μm_thick_by_direct_absorption_percent": 29.9}, "ground_state": {"method": "r²SCAN", "program": "dft", "energy_above_hull_meV_per_atom": 170, "magnetic_order": "antiferromagnetic"}, "notes_on_the_results": {"notes": ["Every transition is moved up by 1.25 eV, which makes the least direct gap 1.58 eV, as in HSE06. That is also its band gap.", "The transition across r²SCAN's least direct gap is forbidden or nearly so: its Kane energy 2|p|²/m is under 0.01 eV. No transition at that point up to 3.0 eV higher has a mean Kane energy of 1 eV.", "Some polarisation reaches 1 per μm at 1.60 eV, and at 1.69 eV all of them do, a spread of 0.09 eV. The first polarisation lies at 31° from b and the last at 7° from c, 88° apart.", "Up to 9 eV, the mean ε₂, smoothed by 0.1 eV, has peaks of 11 at 2.5 eV and 8.3 at 8.0 eV.", "Light of 589 nm lies above the direct gap, so the index there is the real part of a complex one, which we haven't tested and which can change fast with the wavelength. The mean index rises by 0.1040 from 656 to 486 nm, for an Abbe number of 25.0, which doesn't count, since the crystal absorbs at or near those wavelengths.", "Sunlight (AM1.5G) offers 26.2 mA/cm² above the band gap of 1.58 eV, of which a film 500 nm thick on a mirror, with no reflection at its front, absorbs 25.3. With only the radiative loss of a perfect absorber with that gap, a film's efficiency would be 29.9%. That is as uncertain as the absorption near the edge.", "The shift exceeds the gap that it corrects, so the strength of the absorption near the edge is uncertain. Where that absorption is strong, the index is uncertain too, even at long wavelengths. In a magnet one shift for all transitions is crude, and those within an ion's own shell, which colour many such crystals, are missing. Its magnetic order, with its orbitals, has less symmetry than the given structure, and so adds to any difference between polarisations. Domains, or warmth, would average that part out.", "HSE06 can hold up moments and open a false gap in a compound of a 4d or 5d metal that is really a metal, as many ruthenates and molybdates are.", "The remaining notes are on the crystal's structure and ground state.", "Started from a learned potential's guess instead, DFT relaxes the crystal into another form, with space group P312 and 10.49 Å³ per atom, which is 9 meV per atom lower, and which the energy above the hull doesn't count.", "In its magnetic order, a distortion strains the crystal by up to 0.4% and shifts atoms by up to 0.03 Å, which is averaged out in the structure that is given.", "Without a U, the gap in r²SCAN of a compound with moments on an open d shell can be several times too narrow.", "The ground state leaves out spin–orbit coupling, which is strong on Ru, and can change or remove the moments, and with them the order and any gap."]}, "run_times": {"this_property": ["HSE06 single point with band energies (18 atoms, 48 k-points, bands at 6 k-points, spin-polarised): 83 s on 16 vCPUs (Intel Xeon).", "r²SCAN single point with independent-particle optics (18 atoms, 180 k-points, 139 bands, k·p interpolation between the k-points, spin-polarised): 96 s on 16 vCPUs (AMD EPYC).", "r²SCAN single point with independent-particle optics (18 atoms, 180 k-points, 1 k-point for the optics, 41 empty bands, spin-polarised): 3.3 min on 16 vCPUs (Intel Xeon).", "Together these used 1.7 vCPU-hours."]}}